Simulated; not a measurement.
{"formula": "PrMgPt", "space_group": "P-62m", "property": "phonon spectrum", "method": {"name": "harmonic phonons by finite displacements in r²SCAN", "program": "Our DFT code for the forces and phonopy 4.13 for the interpolation, with our own scripts for the force constants and sums", "known_error": "In our tests on crystals that r²SCAN makes metals without moments, the entropy at 298 K was typically 2% from the measured one and at worst 13% too low (13 crystals), the highest optical frequency at Γ, without any longitudinal shift, typically 4% and at worst 14% (14), and the zone's boundary wasn't tested."}, "notes": ["The force constants are from frozen waves at 6 distinct wavevectors, on a superlattice that is at least 15 Å across.", "The electrons are smeared by 0.15 eV, which weakens any anomaly that comes from the Fermi surface.", "The sums over the modes are given whether or not the crystal survives to each temperature, and leave out anharmonicity, thermal expansion and the electrons' part.", "The sums also lack the part of the 4f electrons that are held in the core.", "The k-points can move a metal's low modes far: in our tests a denser mesh raised one by half in one metal, and made a large imaginary one real in another.", "An instability that the Fermi surface causes between the calculated wavevectors could be missed, as could a weak one to a uniform strain.", "The Debye temperature is that of a Debye spectrum with the same mean frequency, and can lie far from the usual one, which rests on the sound waves.", "The dispersion's lines are in the reciprocal axes of the conventional cell, and run from Γ up to the wave that doubles the primitive cell. A point with * is interpolated, which is least sure for the lowest branches, and can make a real mode imaginary.", "Our tests of these vibrations against measurement had no crystal with a partly filled 4f shell in the core.", "The values leave out spin–orbit coupling.", "The remaining notes are on the crystal's structure and ground state.", "Pr is calculated as trivalent, with its 4f electrons held in the core, so their moment and levels are left out. Its PAW file is pslibrary's, regenerated with an added f projector that was set by agreement with VASP.", "The ground state's values with spin–orbit coupling are our DFT code's without it, plus the changes that VASP finds in r²SCAN, since our DFT code can't add it with our PAW files that hold 4f electrons in the core."], "structure": {"cell": {"a": 7.602, "c": 4.132}, "sites": [["Pr", "3f", 0.4136, 0, 0], ["Mg", "3g", 0.7626, 0, 0.5], ["Pt", "1a", 0, 0, 0], ["Pt", "2d", "1/3", "2/3", 0.5]], "relaxed_in": "r²SCAN", "starting_structure": "a measured one from the Crystallography Open Database"}, "values": {"has_imaginary_modes": false, "highest_frequency_cm-1": 277, "optical_frequencies_at_gamma_cm-1": [67, 67, 76, 76, 81, 82, 82, 82, 91, 91, 93, 93, 96, 106, 115, 205, 208, 208, 230, 230, 237, 237, 243, 277], "frequencies_at_zone_boundary_cm-1": {"M": [40, 41, 50, 53, 59, 69, 69, 78, 80, 81, 85, 86, 87, 98, 100, 101, 102, 119, 198, 201, 208, 231, 235, 238, 240, 242, 271], "L": [50, 59, 61, 61, 65, 65, 68, 79, 82, 82, 86, 89, 97, 98, 98, 106, 110, 111, 199, 202, 206, 226, 230, 232, 238, 245, 259], "A": [61, 61, 63, 63, 64, 68, 68, 82, 82, 89, 90, 94, 94, 97, 97, 103, 111, 115, 197, 197, 198, 232, 232, 240, 240, 240, 259]}, "dispersion_cm-1": {"(ζ, 0, 0)": {"ζ = 0": [0, 0, 0, 67, 67, 76, 76, 81, 82, 82, 82, 91, 91, 93, 93, 96, 106, 115, 205, 208, 208, 230, 230, 237, 237, 243, 277], "ζ = 1/4*": [19, 26, 42, 59, 63, 72, 76, 78, 80, 83, 87, 88, 89, 92, 94, 100, 104, 118, 202, 204, 208, 231, 232, 238, 238, 243, 275], "ζ = 1/2": [40, 41, 50, 53, 59, 69, 69, 78, 80, 81, 85, 86, 87, 98, 100, 101, 102, 119, 198, 201, 208, 231, 235, 238, 240, 242, 271]}, "(ζ, ζ, 0)": {"ζ = 0": [0, 0, 0, 67, 67, 76, 76, 81, 82, 82, 82, 91, 91, 93, 93, 96, 106, 115, 205, 208, 208, 230, 230, 237, 237, 243, 277], "ζ = 1/3*": [40, 49, 49, 57, 57, 63, 74, 74, 76, 83, 83, 85, 92, 98, 98, 103, 111, 111, 199, 203, 203, 234, 234, 238, 242, 242, 271], "ζ = 1/2": [40, 41, 50, 53, 59, 69, 69, 78, 80, 81, 85, 86, 87, 98, 100, 101, 102, 119, 198, 201, 208, 231, 235, 238, 240, 242, 271]}, "(0, 0, ζ)": {"ζ = 0": [0, 0, 0, 67, 67, 76, 76, 81, 82, 82, 82, 91, 91, 93, 93, 96, 106, 115, 205, 208, 208, 230, 230, 237, 237, 243, 277], "ζ = 1/4": [38, 38, 66, 70, 70, 72, 72, 77, 82, 82, 89, 90, 90, 94, 95, 95, 111, 115, 201, 204, 204, 234, 234, 235, 235, 238, 272], "ζ = 1/2": [61, 61, 63, 63, 64, 68, 68, 82, 82, 89, 90, 94, 94, 97, 97, 103, 111, 115, 197, 197, 198, 232, 232, 240, 240, 240, 259]}}, "density_of_states": {"bin_width_cm-1": 20, "percent_of_modes": [0, 2, 9, 18, 26, 11, 0, 0, 0, 3, 8, 15, 3, 3]}, "mean_frequency_cm-1": 129, "mean_frequency_by_element_cm-1": {"Pr": 95, "Mg": 220, "Pt": 73}, "debye_temperature_of_the_mean_frequency_K": 248, "widest_gap_cm-1": 78, "branch_groups": [{"branches": 18, "range_cm-1": [0, 119], "kinetic_energy_percent": {"Pt": 50, "Pr": 48}}, {"branches": 3, "range_cm-1": [197, 208], "kinetic_energy_percent": {"Mg": 94}}, {"branches": 5, "range_cm-1": [226, 246], "kinetic_energy_percent": {"Mg": 95}}, {"branches": 1, "range_cm-1": [259, 277], "kinetic_energy_percent": {"Mg": 97}}], "zero_point_energy_meV_per_atom": 24.1, "vibrational_free_energy_meV_per_atom": {"50 K": 23, "100 K": 16, "200 K": -10, "298 K": -47, "600 K": -206, "1000 K": -476}, "vibrational_entropy_J_per_K_mol_atoms": {"50 K": 6.9, "100 K": 17.4, "200 K": 31.9, "298 K": 41.2, "600 K": 58.3, "1000 K": 71.0}, "isochoric_heat_capacity_J_per_K_mol_atoms": {"50 K": 11.4, "100 K": 18.5, "200 K": 22.8, "298 K": 23.9, "600 K": 24.7, "1000 K": 24.8}, "isochoric_specific_heat_at_298_K_J_per_g_K": 0.199, "mean_on_site_force_constant_N_per_m": {"Pr": 84, "Mg": 72, "Pt": 68}, "rms_displacement_along_one_axis_at_298_K_Å": {"Pr": 0.097, "Mg": 0.105, "Pt": 0.101}, "rms_displacement_along_one_axis_at_0_K_Å": {"Pr": 0.038, "Mg": 0.059, "Pt": 0.036}, "rms_displacement_by_axis_at_298_K_Å": {"Pr": {"c": 0.097, "perpendicular to c": 0.098}, "Mg": {"c": 0.104, "perpendicular to c": 0.105}, "Pt": {"c": 0.093, "perpendicular to c": 0.106}}}, "ground_state": {"method": "r²SCAN", "program": "our DFT code", "energy_above_hull_meV_per_atom": 0, "magnetic_order_without_4f_moments": "none"}, "notes_on_the_results": {"notes": ["The zone's boundary is listed only where a wave doubles the cell. The softest mode there has 57% of its kinetic energy on Pt and 40% on Pr, and moves the atoms mostly perpendicular to c."]}, "run_times": {"this_property": ["Our DFT code, r²SCAN single point (9 atoms, 576 k-points): 53 s on 4 vCPUs (Intel Xeon).", "Our DFT code, r²SCAN single point, 39 runs: from 35 s (18 atoms, 288 k-points) to 6.7 min (36 atoms, 144 k-points) on 16 vCPUs, summing to 91 min.", "phonopy, phonon spectrum and thermal properties from given force constants (9 atoms): 2 s on 4 vCPUs (AMD EPYC).", "phonopy, phonon density of states from given force constants (9 atoms): 2 s on 4 vCPUs (AMD EPYC).", "phonopy, phonon dispersion from given force constants (9 atoms): 2 s on 4 vCPUs (AMD EPYC).", "Together these used 24 vCPU-hours."]}}